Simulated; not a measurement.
{"formula": "Rh4Ir", "space_group": "I4/m", "property": "relaxed structure and formation energy", "method": {"name": "r²SCAN", "program": "dft", "known_error": "On alloys and other crystals with few anions or none in our tests, it missed measured formation enthalpies by 0.05 eV per atom and volumes by 1.5% on average. Its competing phases and elements may have used any of our builds. Put on one zero, their energies agreed within 0.13 meV per atom in nine of ten, but about one magnetic run in fifty ended in another state."}, "notes": ["A learned potential took the relaxation's first steps, and DFT finished it. No distortion of lower symmetry was looked for, except any that an order of spins or orbitals brings, so the crystal may be unstable against one.", "The values with spin–orbit coupling rest on a further run, with no atom moved. All the others leave it out.", "The hull is built from a list of measured and predicted phases of these elements, in the same method. Most of those were relaxed by a learned potential and then loosely by DFT, which in a few left the potential's cell as it was.", "In our tests the cohesive energies of 22 transition metals missed by 0.4 eV per atom on average, and a compound carries its elements' errors in proportion.", "The states at the Fermi level are averaged over about 0.1 eV.", "The formation energy is relative to fcc Rh and fcc Ir.", "Our list of phases has no other structure of this formula, so none was compared."], "values": {"formation_energy_eV_per_atom": -0.018, "energy_above_hull_meV_per_atom": 0, "cohesive_energy_eV_per_atom": 5.8, "band_gap_eV": 0.0, "states_at_fermi_level_per_eV_per_atom": 1.2, "unenhanced_sommerfeld_coefficient_mJ_per_K2_per_mol_of_atoms": 2.82, "density_g_per_cm3": 14.53, "volume_Å3_per_atom": 13.8, "magnetic_order": "none", "formation_energy_with_spin_orbit_eV_per_atom": -0.026, "band_gap_with_spin_orbit_eV": 0.0, "states_at_fermi_level_with_spin_orbit_per_eV_per_atom": 1.19, "dimensions_of_bonding": 3, "is_polar": false, "nearest_neighbours_Å": {"Rh–Rh": 2.68, "Rh–Ir": 2.69}, "neighbours": {"Rh": "9 Rh at 2.68 to 2.71 Å and 3 Ir at 2.69 Å [cuboctahedron]", "Ir": "12 Rh at 2.69 Å [cuboctahedron]"}, "shortest_distances_of_other_pairs_Å": {"Ir–Ir": 3.8}, "lowest_mixture_of_other_formulas": [{"formula": "Rh8Ir", "space_group": "I4/mmm", "share_of_atoms": 0.6, "formation_energy_eV_per_atom": -0.01, "structure_is_from": "OQMD"}, {"formula": "Rh2Ir", "space_group": "Immm", "share_of_atoms": 0.4, "formation_energy_eV_per_atom": -0.025, "structure_is_from": "Alexandria"}], "energy_above_that_mixture_meV_per_atom": -2}, "structure": {"cell": {"a": 6.023, "c": 3.804}, "sites": [["Rh", "8h", 0.2006, 0.3986, 0], ["Ir", "2a", 0, 0, 0]], "relaxed_in": "r²SCAN", "before_relaxation": {"source": "a calculated one from the Alexandria database", "space_group": "I4/m", "cell": {"a": 6.081, "c": 3.846}, "sites": [["Rh", "8h", 0.2009, 0.3986, 0], ["Ir", "2a", 0, 0, 0]]}}, "notes_on_the_results": {"notes": ["The relaxed crystal is itself among the listed phases, one from Alexandria.", "No lower state came from starting with parallel or opposed spins."]}, "run_times": {"relaxation_and_ground_state": ["The learned potential PET-MAD, first guess at the structure, which DFT may not use (5 atoms): 12 s on 4 vCPUs (AMD EPYC).", "r²SCAN single point, 15 runs: from 7 s (5 atoms, 500 k-points, light settings) to 23 s (5 atoms, 500 k-points, spin-polarised, light settings) on 4 vCPUs (AMD EPYC), summing to 3.4 min.", "r²SCAN single point (10 atoms, 250 k-points, spin-polarised, light settings): 11 s on 16 vCPUs (AMD EPYC).", "r²SCAN relaxation (5 atoms, 648 k-points, 4 steps): 13 s on 4 vCPUs (AMD EPYC).", "r²SCAN relaxation (5 atoms, 1,296 k-points, 4 steps): 9 s on 16 vCPUs (AMD EPYC).", "r²SCAN single point with band energies (5 atoms, 640 k-points, bands at 411 k-points): 21 s on 4 vCPUs (AMD EPYC).", "r²SCAN single point with density of states (5 atoms, 360 k-points, 2,880-point k-mesh for the density of states): 16 s on 4 vCPUs (AMD EPYC).", "r²SCAN+SOC single point with density of states (5 atoms, 360 k-points, 2,880-point k-mesh for the density of states): 18 s on 16 vCPUs (AMD EPYC).", "Together these used 28 vCPU-minutes."]}}